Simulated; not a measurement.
{"formula": "MgPtF6", "space_group": "C2/m", "property": "one free layer's structure and bands, and the energy to peel it off the crystal", "method": {"name": "r²SCAN+rVV10, with HSE06 for the gap that is marked so", "program": "dft", "known_error": "In our tests its exfoliation energies lay within the wide scatter of measurements for three crystals and 35% under the one measurement for a fourth, the gaps of 11 monolayers were on average a fifth narrower than tunnelling spectra give on a substrate (which itself narrows them), and the ionisation energies of three dichalcogenides were within 0.15 eV of the usual values on a substrate, so that with the narrow gaps their affinities came out 0.4 to 0.6 eV too large, while wide-gap BN's ionisation energy was 1.5 eV too small. Those tests were all without HSE06."}, "notes": ["Here k is in the reciprocal vectors of the layer's cell.", "The layer's other figures leave out spin–orbit coupling.", "The shortest contact between the crystal's layers is F–F.", "The layer was relaxed with about 14 Å of vacuum between its images, keeping its symmetry, and wasn't tested for distortions or unstable vibrations. Its cell is converged to about 0.3% by its stress, with any steps made between relaxations in fixed cells.", "The space group and the ground state are the bulk crystal's, as are the sizes of the errors in the later notes, though their warnings about the method hold for the layer too.", "The remaining notes are on the crystal's structure and ground state.", "In our tests on compounds of Rh, Ir, Pd, Pt or Au with oxygen or a halogen, the gap in r²SCAN+rVV10 was typically 30 to 50% narrower than HSE06's, which may itself be too wide."], "caution": "Some of these results are doubtful; see the notes after them.", "structure": {"free_layer": {"layer_group_in_its_standard_setting": "cmmm", "cell": {"a": 4.947, "b": 4.947, "gamma": 103.78}, "columns": ["element", "x", "y", "height_Å"], "atoms": [["Mg", 0.0, 0.0, 0.0], ["Pt", 0.5, 0.5, 0.0], ["F", 0.2561, 0.2561, -1.254], ["F", 0.7439, 0.7439, -1.254], ["F", 0.2518, 0.7482, 0.0], ["F", 0.7482, 0.2518, 0.0], ["F", 0.2561, 0.2561, 1.254], ["F", 0.7439, 0.7439, 1.254]], "relaxed_in": "r²SCAN+rVV10"}, "bulk_crystal": {"cell": {"a": 4.947, "b": 8.172, "c": 4.953, "beta": 103.25}, "sites": [["Mg", "2a", 0, 0, 0], ["Pt", "2d", 0, 0.5, 0.5], ["F", "4i", 0.2455, 0, 0.7429], ["F", "8j", 0.2391, 0.3472, 0.7475]], "relaxed_in": "r²SCAN+rVV10", "starting_structure": "a calculated one from the Alexandria database"}}, "values": {"exfoliation_energy_meV_per_Å2": 18.6, "exfoliation_energy_meV_per_atom": 55, "layer_band_gap_eV": 3.0, "layer_gap_is_direct": true, "layer_valence_top_at": "k = (0.5, −0.5)", "layer_conduction_bottom_at": "k = (0.5, −0.5)", "layer_band_gap_hse06_eV": 4.7, "layer_band_gap_with_spin_orbit_eV": 2.94, "layer_ionisation_energy_eV": 8.59, "layer_electron_affinity_eV": 5.59, "layer_magnetic_order": "none", "layer_thickness_between_outermost_nuclei_Å": 2.51, "layer_strain_when_freed_percent": {"least": -0.6, "greatest": 0.3}, "layer_spacing_in_the_crystal_Å": 4.09, "shortest_contact_between_layers_Å": 2.84}, "ground_state": {"method": "r²SCAN+rVV10", "program": "dft", "energy_above_hull_meV_per_atom": 51, "magnetic_order": "none"}, "notes_on_the_results": {"notes": ["Where the edges lie is less sure than the gap, since other valleys may come close.", "In HSE06, by the DFT code, at the same positions and without spin–orbit coupling, the layer's gap is 4.70 eV, direct or nearly so. The crystal's gap in HSE06 is 4.61 eV.", "In the DFT code's r²SCAN+rVV10, the layer's gap is 2.94 eV with spin–orbit coupling and 3.00 eV without.", "The remaining notes are on the crystal's structure and ground state.", "The crystal lies 51 meV per atom above another structure of this formula, one built by analogy with a form of MgPdF₆, in space group R-3."]}, "run_times": {"this_property": ["r²SCAN+rVV10 single point, 11 runs (8 atoms): from 8 s to 11 s (both of those: 175 k-points) on 4 vCPUs (AMD EPYC), summing to 1.7 min.", "r²SCAN+rVV10 relaxation in a fixed cell, 5 runs (8 atoms, 25 k-points, cell with vacuum): from 12 s (4 steps) to 16 s (5 steps) on 4 vCPUs (AMD EPYC), summing to 69 s.", "r²SCAN+rVV10 single point with band energies, 4 runs (8 atoms, cell with vacuum): from 11 s (25 k-points, bands at 8 k-points) to 16 s (25 k-points, bands at 44 k-points) on 4 vCPUs (AMD EPYC), summing to 53 s.", "HSE06 single point with band energies, 2 runs (8 atoms): 11 s (96 k-points, bands at 7 k-points) and 13 s (16 k-points, bands at 5 k-points, cell with vacuum) on 16 vCPUs (AMD EPYC).", "r²SCAN+rVV10+SOC single point with band energies (8 atoms, 16 k-points, bands at 10 k-points, cell with vacuum): 7 s on 16 vCPUs (AMD EPYC).", "Together these used 23 vCPU-minutes."]}}